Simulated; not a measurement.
{"formula": "La3Tl", "space_group": "Pm-3m", "property": "magnetic moments under pressure", "method": {"name": "r²SCAN, from cells of slightly less and more volume with the shape and atoms relaxed, at 0 K", "program": "dft", "known_error": "In our tests of r²SCAN on three strongly magnetic metals, the net moment's fall with pressure was within 12% of the measured one in two of them, but three times too small in YFe₂, and in 29 crystals whose d ln m/d ln V was 1 or more, another meta-GGA found no magnetic order in half, and typically differed by a factor of two in the rest."}, "notes": ["The values leave out spin–orbit coupling."], "caution": "The crystal's structure or ground state is in some doubt; see the notes after the results.", "values": {"log_moment_slope_with_log_volume": 4.73, "hydrostatic_bulk_modulus_GPa": 37.8}, "structure": {"cell": {"a": 5.077}, "sites": [["La", "3c", 0, 0.5, 0.5], ["Tl", "1a", 0, 0, 0]], "relaxed_in": "r²SCAN", "starting_structure": "a measured one from the Crystallography Open Database"}, "ground_state": {"method": "r²SCAN", "program": "dft", "energy_above_hull_meV_per_atom": 3, "magnetic_order": "ferromagnetic", "kind_of_order_is_decided_in_this_method": false}, "notes_on_the_results": {"notes": ["With 2% less and more volume (steps of 0.02 in ln V), and the shape and atoms relaxed, in the same magnetic order, the pressure changes by +0.80 and −0.71 GPa, which is a bulk modulus of 37.8 GPa.", "The integral of the spin density's size, which is 0.29 μB per atom, changes by −8.08% when squeezed and by +10.84% when stretched, so d ln m/d ln V is 4.73. The net moment changes by −0.079 and +0.105 μB per formula unit.", "The remaining notes are on the crystal's structure and ground state.", "The magnetic order is undecided, since the lowest states are too close to rank with confidence. DFT often gives a metal weak moments that the real one lacks, so this one's may not be real."]}, "run_times": {"this_property": ["r²SCAN relaxation in a fixed cell, 3 runs (4 atoms, 13×13×13 k-mesh, spin-polarised, 1 step): 13 to 18 s each on 16 vCPUs (AMD EPYC), summing to 44 s."]}}